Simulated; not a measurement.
{"material": "amorphous Hf₂P₂O₉ on GaN", "family": "amorphous insulators on GaN and silicon carbide", "design": {"channel": "GaN", "host": "P", "guest": "Hf", "share": 0.5, "nitrogen": 0}, "what": "one cell of amorphous Hf₂P₂O₉", "formula": "Hf16O72P16", "method": "Quenched from the melt with the learned potential PET-MAD, which also gave the vibrations, and relaxed with its cell in r²SCAN (our DFT code). The gap with vibrations is from one snapshot, so its difference from the gap at rest is noisy. A gap is at Γ. It passes over one filled level for every 20 anions, and up to as many empty ones that are spread over fewer than ten atoms. The optical permittivity is from r²SCAN in VASP.", "check_against_measurements": {"summary": "Barriers for holes were compared with 18 photoemission values from three groups, mostly of simple oxides on GaN. A change of insulator within one group's values was 0.63 eV off, against 1.03 eV for predicting no change, but among the metal oxides alone it was hardly better than predicting no change. Barriers for electrons failed the same check (1.6 eV off, no better than no change), and oxynitrides, the interface's own dipole and the other properties are unchecked.", "properties": {"barrier for holes": {"bar": "missed, with an error in a change of 0.63 eV, where 0.5 was allowed and predicting no change gives 1.03", "least_change_taken_as_resolved": "0.65 eV"}}, "failed": {"barrier for electrons": "an error in a change of 1.63 eV, against a bar of 0.50 and 1.60 for predicting no change"}}, "known_limit": "Against 12 measured cases on GaN and SiC, ten of this method's conduction edges were within about 0.8 eV, as often high as low. MgO's was about 3 eV too low, and that of an oxide of Al and Ti 1.5 eV too high. So a change in the barrier for electrons between insulators was no better than predicting none.", "caveats": ["By our own rule, a cell is partly crystallised if its cations' strongest Bragg peak is over half a perfect crystal's. Glassy ones have 0.15 to 0.4 of it, and some lie between.", "The hybrid's gaps of these glasses can miss those of real films by about 2 eV either way. Silica's is 9.9 eV against a measured 8.9 (Afanas'ev and Stesmans, 2000), and MgO's barriers on GaN are 2.3 eV for holes and 0.1 for electrons, against a measured 1.2 and 2.8 (Supardan and colleagues, 2019)."], "quench_ps": 14.1, "partly_crystallised": false, "density_g_cm3": 4.602, "optical_permittivity_zz": 2.588, "gap_ev": {"r2scan": 5.239, "hse06": 6.454, "dielectric_dependent_pbe0": 8.631, "dielectric_dependent_pbe0_with_vibrations": 8.518}, "cations": {"Hf": {"anions_around": 5.875, "median_bond_angstrom": 2.089}, "P": {"anions_around": 4.0, "median_bond_angstrom": 1.529}}, "largest_force_left_ev_angstrom": 0.027, "structure_from_learned_potential": {"lattice_angstrom": [[11.878, 0.0, 0.0], [0.0, 11.878, 0.0], [0.0, 0.0, 11.878]], "sites_fractional": [["O", 0.6858, 0.1688, 0.7074], ["Hf", 0.238, 0.148, 0.6124], ["P", 0.69, 0.0827, 0.6098], ["O", 0.2736, 0.039, 0.7561], ["Hf", 0.4676, 0.0121, 0.5778], ["O", 0.0119, 0.7162, 0.7063], ["O", 0.4219, 0.1659, 0.6404], ["Hf", 0.5198, 0.5236, 0.8246], ["O", 0.3347, 0.7899, 0.4771], ["O", 0.9393, 0.3136, 0.6078], ["P", 0.1041, 0.1522, 0.3769], ["O", 0.3678, 0.5551, 0.5314], ["O", 0.2115, 0.084, 0.0772], ["O", 0.052, 0.246, 0.912], ["O", 0.303, 0.0082, 0.5279], ["P", 0.2228, 0.9413, 0.8155], ["O", 0.4166, 0.4281, 0.9245], ["O", 0.1984, 0.1998, 0.4548], ["P", 0.115, 0.6551, 0.32], ["O", 0.477, 0.5291, 0.1695], ["O", 0.7836, 0.01, 0.928], ["Hf", 0.9105, 0.1387, 0.9204], ["O", 0.0995, 0.8337, 0.5425], ["O", 0.3645, 0.2614, 0.0485], ["O", 0.4359, 0.4277, 0.6918], ["O", 0.6629, 0.914, 0.0676], ["O", 0.9216, 0.119, 0.7636], ["O", 0.3043, 0.3591, 0.2546], ["O", 0.2228, 0.5744, 0.3406], ["O", 0.8695, 0.4596, 0.7841], ["P", 0.1227, 0.0038, 0.0355], ["P", 0.6764, 0.6472, 0.6081], ["P", 0.8417, 0.7036, 0.0139], ["O", 0.3034, 0.8684, 0.8819], ["O", 0.6968, 0.3579, 0.5573], ["O", 0.4675, 0.3607, 0.504], ["O", 0.0915, 0.6461, 0.9255], ["P", 0.7341, 0.4454, 0.4699], ["O", 0.1001, 0.4352, 0.8296], ["Hf", 0.3154, 0.5158, 0.1917], ["O", 0.4973, 0.9851, 0.4089], ["O", 0.5554, 0.7594, 0.1656], ["O", 0.5215, 0.6688, 0.9426], ["O", 0.8063, 0.067, 0.5591], ["O", 0.6118, 0.3649, 0.7832], ["P", 0.433, 0.9993, 0.3], ["Hf", 0.2824, 0.2118, 0.1949], ["O", 0.8088, 0.2642, 0.9509], ["O", 0.7813, 0.7981, 0.9361], ["P", 0.1279, 0.3111, 0.8328], ["Hf", 0.4607, 0.8077, 0.8526], ["O", 0.124, 0.2054, 0.2605], ["P", 0.7112, 0.909, 0.942], ["P", 0.1129, 0.7673, 0.6494], ["O", 0.4199, 0.6607, 0.7647], ["Hf", 0.9531, 0.1434, 0.6017], ["O", 0.523, 0.9663, 0.2047], ["O", 0.4035, 0.1221, 0.2732], ["P", 0.5425, 0.8738, 0.1138], ["O", 0.2623, 0.6554, 0.1168], ["O", 0.2635, 0.3894, 0.5704], ["O", 0.989, 0.1726, 0.4274], ["O", 0.6305, 0.9722, 0.6373], ["O", 0.5737, 0.7188, 0.5694], ["P", 0.9716, 0.4215, 0.5497], ["Hf", 0.7509, 0.3944, 0.8707], ["O", 0.1311, 0.9885, 0.8976], ["O", 0.1506, 0.7778, 0.3083], ["Hf", 0.5904, 0.6053, 0.0804], ["O", 0.6147, 0.8923, 0.8609], ["O", 0.1426, 0.2558, 0.7188], ["P", 0.386, 0.4311, 0.5716], ["Hf", 0.1738, 0.5333, 0.514], ["O", 0.7534, 0.661, 0.0964], ["Hf", 0.4103, 0.7195, 0.5996], ["Hf", 0.1154, 0.7136, 0.0713], ["Hf", 0.5651, 0.2827, 0.6371], ["O", 0.6443, 0.4953, 0.9579], ["O", 0.003, 0.0491, 0.0419], ["O", 0.6352, 0.5815, 0.7143], ["O", 0.0616, 0.4101, 0.4586], ["Hf", 0.9948, 0.5714, 0.8068], ["O", 0.0949, 0.0653, 0.608], ["O", 0.2538, 0.3043, 0.8804], ["P", 0.3233, 0.3604, 0.9784], ["O", 0.7849, 0.7022, 0.6232], ["O", 0.2031, 0.6725, 0.631], ["O", 0.7225, 0.4233, 0.3503], ["O", 0.0335, 0.5079, 0.6282], ["Hf", 0.2155, 0.8946, 0.4226], ["O", 0.1236, 0.0246, 0.3624], ["O", 0.4367, 0.8701, 0.6876], ["O", 0.3309, 0.9258, 0.289], ["O", 0.9393, 0.759, 0.0705], ["O", 0.4594, 0.8814, 0.0199], ["O", 0.1383, 0.8845, 0.0781], ["O", 0.6029, 0.1402, 0.5274], ["O", 0.6729, 0.5584, 0.5053], ["O", 0.0552, 0.6341, 0.4315], ["O", 0.8698, 0.614, 0.9275], ["O", 0.1598, 0.8564, 0.7381], ["O", 0.0569, 0.6197, 0.2117], ["O", 0.2486, 0.4367, 0.0485], ["O", 0.8629, 0.4783, 0.5046]]}, "structure_after_r2scan": {"lattice_angstrom": [[12.042, -0.277, -0.363], [-0.277, 11.605, -0.192], [-0.363, -0.192, 11.648]], "sites_fractional": [["O", 0.704, 0.1895, 0.7076], ["Hf", 0.2416, 0.143, 0.6091], ["P", 0.6958, 0.0948, 0.6105], ["O", 0.2805, 0.0406, 0.7589], ["Hf", 0.4711, 0.0152, 0.5838], ["O", 0.0118, 0.7119, 0.6784], ["O", 0.4305, 0.1681, 0.6486], ["Hf", 0.5259, 0.5249, 0.8362], ["O", 0.3385, 0.7762, 0.4683], ["O", 0.923, 0.3011, 0.5876], ["P", 0.1007, 0.1321, 0.3653], ["O", 0.3617, 0.5403, 0.5235], ["O", 0.213, 0.0887, 0.0629], ["O", 0.0487, 0.2578, 0.9059], ["O", 0.3051, 0.003, 0.5243], ["P", 0.2268, 0.9372, 0.8095], ["O", 0.4198, 0.4137, 0.9156], ["O", 0.1977, 0.1884, 0.4464], ["P", 0.1063, 0.633, 0.307], ["O", 0.464, 0.5327, 0.181], ["O", 0.7871, 0.0075, 0.9372], ["Hf", 0.9037, 0.1477, 0.9147], ["O", 0.1068, 0.8194, 0.5163], ["O", 0.3619, 0.2606, 0.0539], ["O", 0.4518, 0.428, 0.6855], ["O", 0.6678, 0.9216, 0.0807], ["O", 0.9226, 0.1091, 0.7596], ["O", 0.2836, 0.3634, 0.2528], ["O", 0.2192, 0.5689, 0.3387], ["O", 0.8747, 0.4814, 0.7866], ["P", 0.1199, 0.0045, 0.02], ["P", 0.6921, 0.6791, 0.651], ["P", 0.8302, 0.6955, 0.0535], ["O", 0.3037, 0.8634, 0.8789], ["O", 0.6837, 0.393, 0.5529], ["O", 0.4566, 0.3445, 0.4965], ["O", 0.0702, 0.6562, 0.9196], ["P", 0.7337, 0.4897, 0.4834], ["O", 0.1182, 0.4374, 0.8123], ["Hf", 0.3051, 0.5195, 0.1849], ["O", 0.4958, 0.9832, 0.4132], ["O", 0.5467, 0.7758, 0.1789], ["O", 0.5109, 0.6698, 0.9574], ["O", 0.8027, 0.0713, 0.5536], ["O", 0.6292, 0.3841, 0.7926], ["P", 0.4341, 0.0041, 0.2998], ["Hf", 0.2754, 0.2082, 0.1971], ["O", 0.8198, 0.2861, 0.9482], ["O", 0.7808, 0.7896, 0.963], ["P", 0.1265, 0.3078, 0.822], ["Hf", 0.4595, 0.8056, 0.8567], ["O", 0.1154, 0.1871, 0.2484], ["P", 0.7157, 0.9024, 0.9555], ["P", 0.1158, 0.758, 0.6271], ["O", 0.4244, 0.6547, 0.7586], ["Hf", 0.9629, 0.1317, 0.5998], ["O", 0.5268, 0.9896, 0.2076], ["O", 0.3985, 0.1278, 0.2846], ["P", 0.546, 0.8884, 0.1202], ["O", 0.2534, 0.661, 0.1139], ["O", 0.2642, 0.3714, 0.5788], ["O", 0.9896, 0.1462, 0.4171], ["O", 0.633, 0.9856, 0.6463], ["O", 0.584, 0.6963, 0.5715], ["P", 0.9634, 0.4033, 0.5236], ["Hf", 0.7658, 0.4317, 0.8973], ["O", 0.1304, 0.9775, 0.8829], ["O", 0.1355, 0.7608, 0.2882], ["Hf", 0.5809, 0.6129, 0.104], ["O", 0.6187, 0.8788, 0.8687], ["O", 0.1206, 0.2441, 0.7049], ["P", 0.3855, 0.4175, 0.5673], ["Hf", 0.1731, 0.5127, 0.5022], ["O", 0.7415, 0.6782, 0.1395], ["Hf", 0.4236, 0.7103, 0.5927], ["Hf", 0.1048, 0.7143, 0.0759], ["Hf", 0.5762, 0.295, 0.64], ["O", 0.6343, 0.5013, 0.9842], ["O", 0.0055, 0.0527, 0.022], ["O", 0.6506, 0.6063, 0.7513], ["O", 0.0546, 0.384, 0.4404], ["Hf", 0.0121, 0.5666, 0.7814], ["O", 0.1009, 0.051, 0.6007], ["O", 0.2513, 0.2878, 0.8685], ["P", 0.3258, 0.3519, 0.9715], ["O", 0.7634, 0.78, 0.6866], ["O", 0.1984, 0.6576, 0.6194], ["O", 0.6779, 0.5188, 0.3744], ["O", 0.0292, 0.4943, 0.6071], ["Hf", 0.2248, 0.8817, 0.4064], ["O", 0.1241, 0.0038, 0.3471], ["O", 0.4431, 0.866, 0.6857], ["O", 0.3357, 0.9199, 0.2746], ["O", 0.9367, 0.7525, 0.1042], ["O", 0.4648, 0.895, 0.019], ["O", 0.1303, 0.8882, 0.0726], ["O", 0.6056, 0.15, 0.5277], ["O", 0.7618, 0.5942, 0.5731], ["O", 0.0491, 0.6106, 0.4166], ["O", 0.8443, 0.5866, 0.9826], ["O", 0.1702, 0.8515, 0.7167], ["O", 0.0563, 0.5818, 0.1934], ["O", 0.2532, 0.4369, 0.0299], ["O", 0.8606, 0.4558, 0.4607]]}, "run_times": ["r²SCAN and HSE06 on the channel's crystal in our DFT code (4 atoms): 11 s on 16 vCPUs (Intel Xeon).", "melt, quench and vibrations of the glass with PET-MAD, 6 runs (104 atoms): 1,494 to 1,848 s each on 4 vCPUs (AMD EPYC).", "r²SCAN relaxation of the glass in our DFT code, 6 runs (104 atoms): 165 to 645 s each on 16 vCPUs (AMD EPYC, Intel Xeon).", "levels of the glass in our DFT code, once with HSE06 and twice with dielectric-dependent PBE0, 6 runs (104 atoms): 415 to 674 s each on 16 vCPUs (AMD EPYC, Intel Xeon).", "melt and quench of the insulator on the channel with PET-MAD, 10 runs (281 atoms): 1,276 to 2,698 s each on 16 vCPUs (AMD EPYC).", "r²SCAN relaxation of the stack in our DFT code, 10 runs (371 atoms): 486 to 1,045 s each on 16 vCPUs (AMD EPYC, Intel Xeon)."]}